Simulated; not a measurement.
{"layers_of": "Cl", "formula": "Cl", "series": "Only the coverage changes.", "face": "CoSi₂(110)", "about": "Part of a network of reactions for the thermal atomic layer deposition of CoSi2 on itself. The slab was cut from the crystal at rev-vdW-DF2's lattice (a = 5.349 Å), and is 7.6 Å thick, with its lowest 60% of atoms held and Co and Si outermost. In rev-vdW-DF2 its surface energy is 16% above that of the lowest face that was tried, (111), at chemical potentials midway between those of the film's equilibria with its two neighbouring solids. In rev-vdW-DF2's tests of this slab with Cl, CO and an adatom, a finer k-mesh than the energies' moved an energy of adsorption by up to 0.03 eV (1.8%), a wider cell (where the site was the same) by 0.02 eV (1.3%), and more held layers by 0.03 eV (1.8%), where the percentages are of those energies' mean size.", "method": "Plane-wave PAW DFT in our DFT code. rev-vdW-DF2 made the structures and vibrations, from starts that learned potentials proposed, and r²SCAN+rVV10, optB88-vdW and RPBE are single points on those structures. optB88-vdW is close kin to rev-vdW-DF2, so their agreement shows little. RPBE has no dispersion, so it binds large fragments too weakly, to the slab and to each other. A star marks what is adsorbed. Energies are electronic, with no zero-point energy unless they say so. PET-MAD ran with D3 dispersion. The slab is Co30Si60, with its lowest 54 atoms held, in a cell of 1.21 nm² by 22.5 Å, with a dipole correction. Its k-mesh is 2×2 shifted for structures and 3×3 shifted for energies, which are extrapolated from a Gaussian smearing of 0.2 eV. Each energy had a search for lower electronic states. rev-vdW-DF2's also tested for a magnet, and the other methods have spin only where it found one. Each layer is the lowest that was found with every copy whole and touching the slab, and with no atom of the slab over about 1.8 Å from its site. It has to repeat with the cell, so an order that doesn't fit is missed. Copies may not come within bonding distance, of about 1.25 single bonds, except by metal, Si or B atoms, or as bare P. Nothing here tests a layer against breaking up, or against a compound of the film.", "known_errors": ["Against 9 binding energies of H, O and small molecules on Ru, Rh and Ir, derived from measurements, the mean absolute error was 0.33 eV (29% of the mean size) in rev-vdW-DF2, 0.49 (43%) in r²SCAN+rVV10, 0.33 (29%) in optB88-vdW and 0.29 (25%) in RPBE. In rev-vdW-DF2, all of them were too strong. RPBE's error is mostly that of NH₃ and two alkanes, which it binds too weakly or not at all. In rev-vdW-DF2, 7 differences between them of over 0.2 eV (0.61 on average) were 25% off, and 100% had the right sign. So rev-vdW-DF2 missed our pass mark (0.2 eV and 25%, with differences under 50% off and 85% right in sign). Trends between faces are barely tested. No measured case had a halogen, a precursor or a large ligand, or was on Mo or a compound.", "Against the 7 densest layers seen in vacuum on Ru and Rh, the mean absolute error was 0.10 of a layer (17% of the mean size) in rev-vdW-DF2, 0.14 (23%) in r²SCAN+rVV10, 0.10 (17%) in optB88-vdW and 0.08 (14%) in RPBE. Ours end where one more molecule binds by under 30 kT, partly at assumed temperatures, and Cl's and Br's were 56% and 31% too dense in rev-vdW-DF2, though slow sticking may limit the measured ones. Against 2 measured falls of binding with coverage on Ru, the mean absolute error was 0.18 eV (41% of the mean size) in rev-vdW-DF2, 0.15 (34%) in r²SCAN+rVV10, 0.18 (40%) in optB88-vdW and 0.07 (16%) in RPBE. So rev-vdW-DF2 met our pass mark (20% in the layers, and 0.2 eV and 50% in the falls). No measured case was of a large ligand, or on Mo or a compound.", "For 42 random fragments and faces, a search twice as long from another seed differed by 0.010 eV a copy on average over 216 counts (4% of their mean change with coverage), and 0.24 at worst, where no atom of the slab had moved by over 0.8 Å. Where one had, it was 0.037 eV a copy on average over 69 counts (11% of their mean change with coverage), and 0.23 at worst.", "In 54 random cases with no spin in the narrower cells, VASP's r²SCAN+rVV10 gave the changes in a copy's mean energy with coverage within 0.011 eV of this program's on average (2.4% of their mean size), and 0.05 eV at worst."], "search": "At each count the learned potential PET-MAD began 64 to 80 relaxations, of ordered and random arrangements and of changes to the lowest. Another learned potential also ranked the lowest, with short anneals. DFT relaxed up to 4 of each count, and a lower one may exist.", "reaction": "½ Cl2(g) → Cl*", "how_to_read": "A further copy's energy is the mean for those added since the row before. Structures have z from the clean slab's highest atom. Only the last listed copy vibrates, with everything else still, and it needn't be a typical one.", "clean_face_in_rev-vdW-DF2": {"sides_Å": [[11.35, 0.0], [-3.78, 10.7]], "repeats_of_its_smallest_cell": 6, "work_function_eV": 5.09, "highest_atoms_Å": "Co 0.63 6.24 -1.92; Co 5.67 8.02 -1.92; Co 1.89 2.67 -1.93; Co 6.94 4.46 -1.93; Co -0.63 9.81 -1.93; Co 8.20 0.89 -1.92; Si 1.27 8.47 -1.87; Si 6.31 10.26 -1.87; Si 2.53 4.91 -1.87; Si 7.57 6.69 -1.87; Si 3.79 1.34 -1.87; Si 8.84 3.12 -1.87; Si -1.27 7.58 -1.87; Si 3.77 9.36 -1.87; Si -0.01 4.01 -1.87; Si 5.03 5.79 -1.87; Si 1.25 0.44 -1.87; Si 6.29 2.23 -1.87; Co -2.52 7.13 0.00; Co 2.52 8.92 0.00; Co -1.26 3.57 0.00; Co 3.78 5.35 0.00; Co 0.00 0.00 0.00; Co 5.04 1.78 0.00; Si -0.63 5.80 -0.04; Si 4.41 7.58 -0.04; Si 0.64 2.23 -0.03; Si 5.68 4.01 -0.04; Si -1.88 9.37 -0.03; Si 6.94 0.45 -0.04; Si 1.89 6.68 -0.04; Si 6.93 8.47 -0.04; Si 3.15 3.12 -0.03; Si 8.19 4.90 -0.03; Si 0.62 10.25 -0.03; Si 9.45 1.33 -0.04"}, "layers": [{"copies": 1, "per_nm²": 0.8, "each_further_copy_eV": {"rev-vdW-DF2": -1.96, "r²SCAN+rVV10": -2.21, "optB88-vdW": -1.98, "RPBE": -1.61, "range": "0.60 eV, 31% of their mean size (0.25 eV without RPBE)", "signs": "agree"}, "in_rev-vdW-DF2": {"copies_by_their_bonds": {"Cl to 1 Co and 1 Si": 1}, "bonds_to_the_slab_Å": {"Cl–Co": "2.39", "Cl–Si": "2.22"}, "mean_bader_charge_e": -0.64, "work_function_eV": 5.11, "largest_move_of_a_slab_atom_Å": 0.16, "the_last_copy's_wavenumbers_cm-1": "100 122 253", "structure_Å": "Cl 1.48 7.70 1.81"}}, {"copies": 4, "per_nm²": 3.3, "each_further_copy_eV": {"rev-vdW-DF2": -1.96, "r²SCAN+rVV10": -2.24, "optB88-vdW": -1.95, "RPBE": -1.55, "range": "0.69 eV, 36% of their mean size (0.29 eV without RPBE)", "signs": "agree"}, "mean_of_all_copies_eV": {"rev-vdW-DF2": -1.96, "r²SCAN+rVV10": -2.23, "optB88-vdW": -1.96, "RPBE": -1.56}, "in_rev-vdW-DF2": {"copies_by_their_bonds": {"Cl to 1 Co and 1 Si": 4}, "bonds_to_the_slab_Å": {"Cl–Co": "2.36 to 2.41", "Cl–Si": "2.20 to 2.24"}, "to_the_nearest_other_copy_Å": "3.49 to 3.68", "mean_bader_charge_e": -0.63, "work_function_eV": 5.13, "largest_move_of_a_slab_atom_Å": 0.2, "the_last_copy's_wavenumbers_cm-1": "103 137 254", "structure_Å": "Cl 4.02 0.55 1.80; Cl 4.86 6.52 1.79; Cl 1.46 7.78 1.76; Cl -0.26 4.74 1.83"}}, {"copies": 6, "per_nm²": 4.9, "each_further_copy_eV": {"rev-vdW-DF2": -1.91, "r²SCAN+rVV10": -2.28, "optB88-vdW": -1.86, "RPBE": -1.45, "range": "0.83 eV, 44% of their mean size (0.42 eV without RPBE)", "signs": "agree"}, "mean_of_all_copies_eV": {"rev-vdW-DF2": -1.94, "r²SCAN+rVV10": -2.25, "optB88-vdW": -1.93, "RPBE": -1.52}, "in_rev-vdW-DF2": {"copies_by_their_bonds": {"Cl to 1 Co and 1 Si": 6}, "bonds_to_the_slab_Å": {"Cl–Co": "2.40", "Cl–Si": "2.21"}, "to_the_nearest_other_copy_Å": "3.78", "mean_bader_charge_e": -0.63, "work_function_eV": 5.12, "largest_move_of_a_slab_atom_Å": 0.13, "the_last_copy's_wavenumbers_cm-1": "103 128 260", "structure_Å": "Cl 1.44 7.74 1.78; Cl 6.48 9.52 1.78; Cl 3.96 0.61 1.78; Cl 9.01 2.39 1.78; Cl 2.70 4.17 1.78; Cl 7.75 5.96 1.77"}}, {"copies": 8, "per_nm²": 6.6, "each_further_copy_eV": {"rev-vdW-DF2": -1.93, "r²SCAN+rVV10": -2.2, "optB88-vdW": -1.93, "RPBE": -1.41, "range": "0.79 eV, 42% of their mean size (0.27 eV without RPBE)", "signs": "agree"}, "mean_of_all_copies_eV": {"rev-vdW-DF2": -1.94, "r²SCAN+rVV10": -2.24, "optB88-vdW": -1.93, "RPBE": -1.49}, "in_rev-vdW-DF2": {"copies_by_their_bonds": {"Cl to 1 Co and 1 Si": 8}, "bonds_to_the_slab_Å": {"Cl–Co": "2.34 to 2.41", "Cl–Si": "2.18 to 2.23"}, "to_the_nearest_other_copy_Å": "3.27 to 3.47", "mean_bader_charge_e": -0.62, "work_function_eV": 5.03, "largest_move_of_a_slab_atom_Å": 0.2, "the_last_copy's_wavenumbers_cm-1": "129 142 275", "structure_Å": "Cl 3.94 0.46 1.78; Cl 4.86 6.49 1.72; Cl -0.16 4.89 1.78; Cl 6.49 9.56 1.72; Cl 1.63 7.76 1.78; Cl 9.11 2.14 1.81; Cl 9.71 8.28 1.78; Cl 6.02 3.21 1.81"}}, {"copies": 10, "per_nm²": 8.2, "each_further_copy_eV": {"rev-vdW-DF2": -1.75, "r²SCAN+rVV10": -2.07, "optB88-vdW": -1.74, "RPBE": -1.16, "range": "0.91 eV, 54% of their mean size (0.33 eV without RPBE)", "signs": "agree"}, "mean_of_all_copies_eV": {"rev-vdW-DF2": -1.9, "r²SCAN+rVV10": -2.2, "optB88-vdW": -1.89, "RPBE": -1.43}, "in_rev-vdW-DF2": {"copies_by_their_bonds": {"Cl to 1 Co and 1 Si": 10}, "bonds_to_the_slab_Å": {"Cl–Co": "2.36 to 2.41", "Cl–Si": "2.17 to 2.21"}, "to_the_nearest_other_copy_Å": "3.15 to 3.26", "mean_bader_charge_e": -0.62, "work_function_eV": 4.97, "largest_move_of_a_slab_atom_Å": 0.22, "the_last_copy's_wavenumbers_cm-1": "147 182 277", "structure_Å": "Cl -1.08 6.80 1.75; Cl 5.48 5.12 1.73; Cl 2.19 5.83 1.78; Cl 1.59 -0.48 1.78; Cl 0.34 3.17 1.79; Cl 6.65 1.39 1.76; Cl 1.08 9.24 1.75; Cl 9.65 0.23 1.73; Cl 3.45 2.18 1.79; Cl 8.48 3.96 1.76"}}, {"copies": 12, "per_nm²": 9.9, "each_further_copy_eV": {"rev-vdW-DF2": -1.71, "r²SCAN+rVV10": -2.03, "optB88-vdW": -1.69, "RPBE": -1.12, "range": "0.91 eV, 56% of their mean size (0.34 eV without RPBE)", "signs": "agree"}, "mean_of_all_copies_eV": {"rev-vdW-DF2": -1.87, "r²SCAN+rVV10": -2.17, "optB88-vdW": -1.86, "RPBE": -1.38}, "in_rev-vdW-DF2": {"copies_by_their_bonds": {"Cl to 1 Co and 1 Si": 12}, "bonds_to_the_slab_Å": {"Cl–Co": "2.39", "Cl–Si": "2.17 to 2.18"}, "to_the_nearest_other_copy_Å": "3.16", "mean_bader_charge_e": -0.62, "work_function_eV": 4.81, "largest_move_of_a_slab_atom_Å": 0.17, "the_last_copy's_wavenumbers_cm-1": "146 176 281", "structure_Å": "Cl -0.92 6.74 1.76; Cl 5.38 4.96 1.76; Cl 2.18 5.74 1.76; Cl 1.60 -0.39 1.76; Cl 0.34 3.17 1.76; Cl 6.64 1.39 1.76; Cl 4.12 8.52 1.76; Cl 0.92 9.31 1.76; Cl 9.75 0.39 1.76; Cl 3.44 2.18 1.76; Cl 7.23 7.52 1.76; Cl 8.49 3.96 1.76"}}, {"copies": 13, "per_nm²": 10.7, "each_further_copy_eV": {"rev-vdW-DF2": 0.62, "r²SCAN+rVV10": 1.12, "optB88-vdW": 0.54, "RPBE": 1.33, "range": "0.79 eV, 88% of their mean size (0.58 eV without RPBE)", "signs": "agree"}, "mean_of_all_copies_eV": {"rev-vdW-DF2": -1.68, "r²SCAN+rVV10": -1.92, "optB88-vdW": -1.67, "RPBE": -1.17}, "in_rev-vdW-DF2": {"copies_by_their_bonds": {"Cl to 1 Co and 1 Si": 6, "Cl to 1 Co": 3, "Cl to 2 Si": 2, "Cl to 1 Si": 2}, "bonds_to_the_slab_Å": {"Cl–Co": "2.21 to 2.40", "Cl–Si": "2.11 to 2.26"}, "to_the_nearest_other_copy_Å": "2.89 to 3.12", "mean_bader_charge_e": -0.6, "work_function_eV": 5.57, "largest_move_of_a_slab_atom_Å": 0.2, "the_last_copy_is_bonded": "Cl to 1 Co", "the_last_copy's_wavenumbers_cm-1": "109 201 264", "structure_Å": "Cl -1.87 7.04 2.11; Cl 6.72 4.79 1.60; Cl 0.85 5.91 1.60; Cl 1.62 -0.34 1.71; Cl 0.94 2.73 2.09; Cl 6.81 1.44 1.66; Cl 3.82 8.61 1.76; Cl 0.76 9.26 1.66; Cl 9.73 0.34 1.71; Cl 3.75 2.09 1.76; Cl 6.62 7.97 2.09; Cl 3.78 5.35 2.20; Cl 9.44 3.66 2.11"}}, {"copies": 15, "per_nm²": 12.4, "each_further_copy_eV": {"rev-vdW-DF2": 0.69, "r²SCAN+rVV10": 0.55, "optB88-vdW": 0.81, "RPBE": 1.57, "range": "1.02 eV, 113% of their mean size (0.26 eV without RPBE)", "signs": "agree"}, "mean_of_all_copies_eV": {"rev-vdW-DF2": -1.36, "r²SCAN+rVV10": -1.59, "optB88-vdW": -1.34, "RPBE": -0.8}, "in_rev-vdW-DF2": {"copies_by_their_bonds": {"Cl to 1 Co and 1 Si": 9, "Cl to 1 Si": 4, "Cl to 1 Co and 2 Si": 2}, "bonds_to_the_slab_Å": {"Cl–Co": "2.23 to 2.37", "Cl–Si": "2.10 to 2.68"}, "to_the_nearest_other_copy_Å": "2.78 to 2.94", "mean_bader_charge_e": -0.6, "work_function_eV": 5.41, "largest_move_of_a_slab_atom_Å": 0.36, "the_last_copy_is_bonded": "Cl to 1 Co and 1 Si", "the_last_copy's_wavenumbers_cm-1": "170 250 333", "structure_Å": "Cl 7.48 6.34 1.49; Cl 1.51 7.64 1.59; Cl 6.84 9.22 1.77; Cl 8.60 3.63 1.56; Cl 3.61 2.17 1.66; Cl 2.11 4.62 1.38; Cl 9.40 1.12 2.48; Cl 6.56 1.55 1.66; Cl 5.74 4.19 2.36; Cl 4.54 6.72 1.72; Cl 3.93 9.59 1.49; Cl 0.47 10.22 2.29; Cl -0.50 5.49 2.17; Cl 1.01 1.18 1.71; Cl -1.52 8.28 1.64"}}, {"copies": 16, "per_nm²": 13.2, "each_further_copy_eV": {"rev-vdW-DF2": 0.17, "r²SCAN+rVV10": 0.12, "optB88-vdW": 0.23, "RPBE": 1.04, "range": "0.92 eV, 236% of their mean size (0.11 eV without RPBE)", "signs": "agree"}, "mean_of_all_copies_eV": {"rev-vdW-DF2": -1.27, "r²SCAN+rVV10": -1.48, "optB88-vdW": -1.24, "RPBE": -0.69}, "in_rev-vdW-DF2": {"copies_by_their_bonds": {"Cl to 1 Co and 1 Si": 9, "Cl to 1 Si": 5, "Cl to 1 Co and 2 Si": 2}, "bonds_to_the_slab_Å": {"Cl–Co": "2.20 to 2.40", "Cl–Si": "2.11 to 2.54"}, "to_the_nearest_other_copy_Å": "2.77 to 2.91", "mean_bader_charge_e": -0.59, "work_function_eV": 5.5, "largest_move_of_a_slab_atom_Å": 0.26, "the_last_copy_is_bonded": "Cl to 1 Co and 1 Si", "the_last_copy's_wavenumbers_cm-1": "191 260 337", "structure_Å": "Cl -1.28 8.09 1.51; Cl 5.82 4.02 2.35; Cl -0.43 5.50 2.12; Cl -2.25 10.76 1.57; Cl 0.59 2.68 2.18; Cl 6.68 1.37 1.60; Cl 4.06 9.39 1.39; Cl 0.59 10.17 2.36; Cl 9.80 0.64 1.73; Cl 2.27 4.76 1.33; Cl 3.55 2.14 1.65; Cl 6.82 8.63 2.33; Cl 7.72 6.11 1.59; Cl 4.71 6.55 1.65; Cl 8.77 3.40 1.66; Cl 1.66 7.61 1.65"}}], "denser_layers": "With 17 copies DFT's relaxations left no such layer: a copy rose out of contact with the slab (1 start). So the last row is where the search ended, and a real layer may saturate before or after it.", "unevenness": "In rev-vdW-DF2 these counts lie above patches of a thinner and a denser layer: 15 (0.37 eV a cell). Either the copies gather into islands, or the cell or the search missed a lower arrangement.", "whether_the_methods_agree_on_further_copies": {"margin_eV": 0.05, "on_each_member's_sign": {"agree": 9, "disagree": 0}, "on_each_pair's_order": {"agree": 28, "disagree": 3, "too_close_to_tell": 5}}, "run_times": ["a search for a fragment's layers with the learned potential PET-MAD (108 atoms): 4,321 s on 16 vCPUs (Intel Xeon).", "anneals by molecular dynamics, and relaxations with a learned potential, and not DFT, 10 runs (91 to 107 atoms): 81 to 147 s each on one shared H100.", "relaxations with a learned potential, and not DFT, 10 runs (91 to 107 atoms): 1 to 2 s each on one shared H100.", "rev-vdW-DF2 relaxation of a slab in our DFT code, 38 runs (90 to 107 atoms): 25 to 452 s each on 16 vCPUs (AMD EPYC, Intel Xeon).", "rev-vdW-DF2 single point on a slab in our DFT code, with a search for lower electronic states, 11 runs (90 to 106 atoms): 28 to 1,042 s each on 16 vCPUs (AMD EPYC, Intel Xeon).", "r²SCAN+rVV10 single point on a slab in our DFT code, with a search for lower electronic states, 10 runs (90 to 106 atoms): 116 to 394 s each on 16 vCPUs (AMD EPYC, Intel Xeon).", "optB88-vdW single point on a slab in our DFT code, with a search for lower electronic states, 10 runs (90 to 106 atoms): 42 to 97 s each on 16 vCPUs (AMD EPYC, Intel Xeon).", "RPBE single point on a slab in our DFT code, with a search for lower electronic states, 10 runs (90 to 106 atoms): 33 to 130 s each on 16 vCPUs (AMD EPYC, Intel Xeon).", "rev-vdW-DF2 force constants of an adsorbate by finite differences in our DFT code, 9 runs (91 to 106 atoms): 88 to 274 s each on 16 vCPUs (AMD EPYC, Intel Xeon)."]}